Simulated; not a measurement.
{"formula": "TbAuGe", "space_group": "P6_3mc", "property": "surface energy and work function", "of": {"face": "(1 0 -1 2)", "terminations": ["Au, with Ge at 0.41 Å and 2 Tb at 0.63 Å beneath it as cut", "Ge, with Au at 0.40 Å and 2 Tb at 0.66 Å beneath it as cut"]}, "method": {"name": "r²SCAN on a slab", "program": "our DFT code", "known_error": "In our r²SCAN tests, work functions were 0.2 eV too low on average and up to 0.7 (37 faces of 16 crystals), and five elements' mean surface energies within 21% of measurement; compounds' are untested."}, "notes": ["The surface stress is rough: in our test on one face of a metal, it went from 0.8 to 1.9 N/m with the mesh and the thickness.", "The cut breaks 12.7 Tb–Au (3.01 to 3.31 Å), 12.7 Tb–Ge (2.99 to 3.34 Å), 4.2 Au–Ge (2.62 Å) and 4.2 Tb–Tb (3.70 Å) bonds per nm², besides 4.2 Au–Ge (3.14 Å) contacts, for the two new faces together.", "The slab's two sides differ, so its energy and stress are their means, and any pair of numbers is in the order of the terminations.", "The slab is bare and stoichiometric. A learned potential (PET-OMat) chose its cut and starting positions, from which r²SCAN relaxed it, with its middle held. A reconstruction may have been missed, and no other thickness was tried.", "The values leave out spin–orbit coupling.", "The remaining notes are on the crystal's structure and ground state.", "Tb is calculated as trivalent, with its 4f electrons held in the core, so their moment and levels are left out. Its PAW file is pslibrary's, regenerated with an added f projector that was set by agreement with VASP.", "The ground state's values with spin–orbit coupling are our DFT code's without it, plus the changes that VASP finds in r²SCAN, since our DFT code can't add it with our PAW files that hold 4f electrons in the core."], "structure": {"cell": {"a": 4.429, "c": 7.402}, "sites": [["Tb", "2a", 0, 0, 0], ["Au", "2b", "1/3", "2/3", 0.215], ["Ge", "2b", "1/3", "2/3", 0.791]], "relaxed_in": "r²SCAN", "starting_structure": "a calculated one from the Materials Project", "slab": {"atoms": 30, "thickness_A": 13.3, "surface_cell": {"a": 4.43, "b": 10.66, "gamma": 90.0}}}, "values": {"mean_surface_energy_J_per_m2": 1.16, "work_function_eV": [3.7, 4.06], "mean_tensile_surface_stress_averaged_over_directions_N_per_m": 1.0, "outer_atoms_move_out_from_slab_middle_A": [{"Au": -0.39}, {"Ge": -0.14}]}, "ground_state": {"method": "r²SCAN", "program": "our DFT code", "energy_above_hull_meV_per_atom": 0, "magnetic_order_without_4f_moments": "none"}, "notes_on_the_results": {"notes": ["Another cut of this face gives 1.21 J/m², as the mean of its two sides."]}, "run_times": {"this_property": ["The learned potential PET-OMat, first guess at the structure, which DFT may not use (6 atoms): 12 s on 4 vCPUs (AMD EPYC).", "The learned potential PET-OMat, screening and relaxations of candidate slabs, 3 runs (at most 112 atoms): from 32 s (1 face) to 3.6 min (12 faces) on 16 vCPUs (AMD EPYC), summing to 4.8 min.", "Our DFT code, r²SCAN relaxation in a fixed cell, 6 runs (cell with vacuum): from 20 s (12 atoms, 81 k-points, 4 steps) to 6.8 min (60 atoms, 20 k-points, 6 steps) on 16 vCPUs (Intel Xeon), summing to 15 min.", "Our DFT code, r²SCAN single point, 7 runs: from 50 s (12 atoms, 936 k-points) to 7.5 min (60 atoms, 42 k-points, cell with vacuum) on 16 vCPUs (Intel Xeon), summing to 18 min.", "Our DFT code, r²SCAN single point, 4 runs: from 25 s (6 atoms, 1,521 k-points) to 3.1 min (6 atoms, 1,950 k-points) on 4 vCPUs (Intel Xeon), summing to 6.2 min.", "Together these used 10 vCPU-hours.", "These runs were for 6 cuts of its faces together."]}}